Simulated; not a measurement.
{"formula": "C4H8CuO6", "space_group": "P-1", "property": "refractive index and optical absorption", "method": {"name": "r²SCAN+rVV10 by independent particles, moved to HSE06's gap, without excitons, local fields, phonons or spin–orbit coupling", "program": "dft", "known_error": "We have no test on magnets, and in our tests on 54 other crystals with direct gaps over 1.2 eV, it missed the refractive index measured below the gap by 3% on average."}, "notes": ["The onsets share the error of HSE06's gap. In our tests on nine magnetic oxides of copper, HSE06's gap was always wider than the measured one, by 1.4 eV on average.", "The remaining notes are on the crystal's structure and ground state.", "r²SCAN binds monovalent Cu in oxides too weakly against divalent Cu and the metal, by about 0.1 eV for each Cu atom in our test against measurement. So it makes Cu₂O unstable against CuO and Cu, though the real one is stable.", "Without a U, the gap in r²SCAN+rVV10 of a compound with moments on an open d shell can be several times too narrow.", "r²SCAN+rVV10 can choose the wrong magnetic order, or give one to a crystal that really has none."], "caution": "Some of these results are doubtful; see the notes after them.", "structure": {"cell": {"a": 6.358, "b": 7.565, "c": 7.882, "alpha": 75.02, "beta": 74.31, "gamma": 82.56}, "sites": [["Cu", "2i", 0.0752, 0.3515, 0.4565], ["H", "2i", 0.1704, 0.2919, 1.0246], ["H", "2i", 0.2472, 0.7747, 0.7324], ["H", "2i", 0.2162, -0.0068, 0.3637], ["H", "2i", 0.2686, 0.9803, 0.6402], ["H", "2i", 0.3268, 0.4834, 0.9541], ["H", "2i", 0.4085, 0.1177, 0.3409], ["H", "2i", 0.4355, 0.807, -0.0017], ["H", "2i", 0.4672, 0.1149, 0.8461], ["C", "2i", 0.2013, 0.4241, 0.7506], ["C", "2i", 0.2972, 0.3638, 0.9134], ["C", "2i", 0.3156, 0.6689, 0.2687], ["C", "2i", 0.498, 0.7629, 0.1204], ["O", "2i", 0.0975, 0.5804, 0.727], ["O", "2i", 0.176, 0.7665, 0.3605], ["O", "2i", 0.2252, 0.3134, 0.6512], ["O", "2i", 0.2495, 0.1033, 0.3923], ["O", "2i", 0.3137, 0.8831, 0.7341], ["O", "2i", 0.3099, 0.4988, 0.289]], "relaxed_in": "r²SCAN+rVV10", "starting_structure": "a measured one from the Crystallography Open Database"}, "values": {"refractive_index_at_long_wavelengths": 1.57, "electronic_permittivity": 2.47, "refractive_index_at_589_nm": 1.59, "refractive_index_at_589_nm_by_polarisation": {"at 4° from a": 1.57, "nearly perpendicular to the ab plane": 1.58, "at 15° from b": 1.62}, "birefringence_at_long_wavelengths": 0.059, "birefringence_at_589_nm": 0.057, "abbe_number": 43, "onset_of_direct_absorption_at_1_per_μm_eV": 4.21, "onset_above_band_gap_eV": 0.04, "onset_of_direct_absorption_at_10_per_μm_eV": 4.42, "direct_absorption_at_589_nm_per_μm": 0, "efficiency_of_an_ideal_solar_cell_0.5_μm_thick_by_direct_absorption_percent": 0.0}, "ground_state": {"method": "r²SCAN+rVV10", "program": "dft", "energy_above_hull_meV_per_atom": 92, "magnetic_order": "antiferromagnetic"}, "notes_on_the_results": {"notes": ["Every transition is moved up by 2.46 eV, which makes the least direct gap 4.19 eV, as in HSE06. The band gap in HSE06 is 4.17 eV, and without phonons nothing is absorbed between the two.", "The transition across r²SCAN+rVV10's least direct gap is forbidden or nearly so: its Kane energy 2|p|²/m is under 0.01 eV. No transition at that point up to 3.0 eV higher has a mean Kane energy of 1 eV.", "Some polarisation reaches 1 per μm at 4.19 eV, and each has done so by 5.06 eV. But they don't all reach it at once until 6.31 eV.", "Up to 11 eV, the mean ε₂, smoothed, has 6 peaks, of which the lowest in energy and the most prominent are 0.33 at 4.4 eV, 1.0 at 5.1 eV, 1.6 at 6.6 eV and 3.5 at 9.5 eV.", "The shift exceeds the gap that it corrects, so the strength of the absorption near the edge is uncertain. Where that absorption is strong, the index is uncertain too, even at long wavelengths. In a magnet one shift for all transitions is crude, and those within an ion's own shell, which colour many such crystals, are missing. Local fields would lower the index and the absorption most for light polarised perpendicular to its chains."]}, "run_times": {"this_property": ["HSE06 single point with band energies (76 atoms, 12 k-points, bands at 8 k-points, spin-polarised): 2.1 min on 32 vCPUs (AMD EPYC).", "r²SCAN+rVV10 single point with independent-particle optics, 2 runs (76 atoms, 60 k-points, spin-polarised): 2.9 min (1 k-point for the optics, 97 empty bands) and 69 min (176 empty bands) on 16 vCPUs (AMD EPYC).", "Together these used 20 vCPU-hours."]}}